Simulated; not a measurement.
{"fragment": "SiH3", "formula": "SiH3", "covered_by": "CO*, 6 in the cell, or 5.7 a nm²", "face": "δ-Ni₂Si(100)", "about": "Part of a network of reactions for the thermal atomic layer deposition of Ni2Si on itself. The slab was cut from the crystal at rev-vdW-DF2's lattice (a = 5.016, b = 3.715, c = 7.040 Å), and is 6.9 Å thick, with its lowest 44% of atoms held and Ni outermost. In rev-vdW-DF2 it had the lowest surface energy, by only 1 to 3%, of 57 endings of 9 low-index faces that aren't polar, each in its smallest cell, at chemical potentials midway between those of the film's equilibria with its two neighbouring solids. In rev-vdW-DF2's tests of this slab with Cl, CO and an adatom, a finer k-mesh than the energies' moved an energy of adsorption by up to 0.007 eV (0.5%), a wider cell (where the site was the same) by 0.009 eV (0.7%), and more held layers by 0.07 eV (5.0%), where the percentages are of those energies' mean size. The film is taken to be this form of the crystal, though it may grow in another, or be amorphous.", "method": "Plane-wave PAW DFT in our DFT code. rev-vdW-DF2 made the structures and vibrations, from starts that learned potentials proposed, and r²SCAN+rVV10, optB88-vdW and RPBE are single points on those structures. optB88-vdW is close kin to rev-vdW-DF2, so their agreement shows little. RPBE has no dispersion, so it binds large fragments too weakly, to the slab and to each other. A star marks what is adsorbed. Energies are electronic, with no zero-point energy unless they say so. PET-MAD ran with D3 dispersion. The slab is Ni48Si24, with its lowest 32 atoms held, in a cell of 1.05 nm² by 22.5 Å, with a dipole correction. Its k-mesh is 2×2 shifted for structures and 3×3 for energies, which are extrapolated from a Gaussian smearing of 0.2 eV. Each energy had a search for lower electronic states. rev-vdW-DF2's also tested for a magnet, and the other methods have spin only where it found one. In a bond or a structure the slab's atoms are marked (s) and the layer's (l), and z is from the slab's highest atom under the layer alone. Atoms count as bonded within 1.22 times the sum of their covalent radii plus 0.1 Å, and hollows of different stacking aren't told apart. Wavenumbers are with the slab held still, so by the reduced mass the stretch of a bond to one of its atoms is too low, by up to about half where that atom is much the lighter. The layer is held still too, so the stretch of a heavy atom's bond to one of its light atoms can be several times too low. The layer's copies are spectators, and whatever the equation names is added to them. Every structure has that same count, which stay whole on the slab but are arranged anew, and its energy is taken against the layer alone, as its own search arranged it, which needn't be the lowest way. What is added can squeeze the spectators into the rest of a small cell, which can cost more than on a wide face at this coverage. Only a metal atom that is added, bare or in a complex, may bond to spectators, and not if one of its ligands is their like. Any other bond to one counts as another species, and so as another step. Whether such a layer would form, or last at a process's temperature, isn't tested here.", "the_layer_alone_in_rev-vdW-DF2": {"copies_by_their_bonds": {"C to 1 Ni": 6}}, "known_errors": ["Against 9 binding energies of H, O and small molecules on Ru, Rh and Ir, derived from measurements, the mean absolute error was 0.33 eV (29% of the mean size) in rev-vdW-DF2, 0.49 (43%) in r²SCAN+rVV10, 0.33 (29%) in optB88-vdW and 0.29 (25%) in RPBE. In rev-vdW-DF2, all of them were too strong. RPBE's error is mostly that of NH₃ and two alkanes, which it binds too weakly or not at all. In rev-vdW-DF2, 7 differences between them of over 0.2 eV (0.61 on average) were 25% off, and 100% had the right sign. So rev-vdW-DF2 missed our pass mark (0.2 eV and 25%, with differences under 50% off and 85% right in sign). Trends between faces are barely tested. No measured case had a halogen, a precursor or a large ligand, or was on Mo or a compound.", "That check is of clean faces. Among spectators only two values were checked, water's binding among O on Ru and CO's barrier to burning among O on Rh (with 0.44 of a layer, against the measured 0.5), and the mean absolute error was 0.18 eV (20% of the mean size) in rev-vdW-DF2, 0.33 (37%) in r²SCAN+rVV10, 0.18 (21%) in optB88-vdW and 0.27 (30%) in RPBE. These are too few for a pass.", "A lower arrangement may exist. A fragment that is no step's reactant has seldom had such a start.", "Of 161 random states and tops on covered faces, a search twice as long from another seed found one lower by over 0.1 eV for 29 (18%), by 1.12 eV at most, and only a higher one for 25. It found one for 1 of the 2 that had none.", "In 14 random cases with no spin in the narrower cells, VASP's r²SCAN+rVV10 gave the saddles' heights over their two ends within 0.008 eV of this program's on average (1.0% of their mean size), and 0.04 eV at worst."], "search": "The learned potential PET-MAD relaxed 64 starts, and then 32 changes to the lowest. Some were set aside, as it bonded to a spectator (15 starts). Another learned potential relaxed the lowest again. DFT relaxed 3 of the proposed structures.", "reaction": "SiH4(g) → SiH3* + 0.5 H2(g)", "its_energy_eV": {"covered": {"rev-vdW-DF2": -1.13, "r²SCAN+rVV10": -1.32, "optB88-vdW": -1.07, "RPBE": -0.47, "range": "0.85 eV, 85% of their mean size (0.25 eV without RPBE)", "signs": "agree"}, "clean": {"rev-vdW-DF2": -1.87, "r²SCAN+rVV10": -2.19, "optB88-vdW": -1.64, "RPBE": -1.3}}, "rise_from_the_clean_face_eV": {"rev-vdW-DF2": 0.74, "r²SCAN+rVV10": 0.88, "optB88-vdW": 0.57, "RPBE": 0.83, "range": "0.31 eV, 41% of their mean size (0.31 eV without RPBE)", "signs": "agree"}, "in_rev-vdW-DF2": {"bonded": "Si to 2 Ni; H to 1 Ni", "bonded_on_the_clean_face": "Si to 3 Ni; H to 1 Ni (×2)", "bonds_to_the_slab_Å": {"Si1–Ni(s)": [2.29, 2.3], "H4–Ni(s)": [1.62]}, "own_bonds_Å": {"Si1–H2": 1.49, "Si1–H3": 1.49, "Si1–H4": 1.67}, "bader_charge_e": 0.16, "bader_charges_e": {"Si1": 1.93, "H2": -0.63, "H3": -0.63, "H4": -0.51}, "work_function_eV": {"the_layer_alone": 5.7, "with_it": 5.58}, "wavenumbers_cm-1": "114 171 304 338 489 599 694 930 1206 1513 2140 2150", "to_the_nearest_spectators_Å": ["H3–C(l) 2.93", "H2–C(l) 2.93", "H4–C(l) 4.24"], "structure_Å": "Si1 0.00 0.00 1.52; H2 -0.66 1.06 2.34; H3 1.09 -0.60 2.34; H4 -1.15 -1.21 1.58; Ni(s) 0.55 0.59 -0.62; Ni(s) -1.16 -1.23 -0.04; C(l) 3.57 -1.80 1.35; C(l) -1.99 3.47 1.35; C(l) -4.06 -4.29 1.36"}, "run_times": ["a search for a fragment's layers with the learned potential PET-MAD (112 atoms): 4,357 s on 16 vCPUs (AMD EPYC).", "anneals by molecular dynamics, and relaxations with a learned potential, and not DFT (84 atoms): 110 s on one shared H100.", "relaxations with a learned potential, and not DFT, 2 runs (84 to 88 atoms): 1 to 2 s each on one shared H100.", "rev-vdW-DF2 relaxation of a slab in our DFT code, 8 runs (84 to 88 atoms): 111 to 246 s each on 16 vCPUs (AMD EPYC, Intel Xeon).", "rev-vdW-DF2 single point on a slab in our DFT code, with a search for lower electronic states, 4 runs (84 to 88 atoms): 34 to 335 s each on 16 vCPUs (AMD EPYC).", "a search for a fragment's poses with the learned potential PET-MAD (76 atoms): 239 s on 16 vCPUs (AMD EPYC).", "a search for a fragment's poses among spectators with the learned potential PET-MAD (88 atoms): 290 s on 16 vCPUs (AMD EPYC).", "r²SCAN+rVV10 single point on a slab in our DFT code, with a search for lower electronic states, 2 runs (84 to 88 atoms): 149 to 208 s each on 16 vCPUs (AMD EPYC).", "optB88-vdW single point on a slab in our DFT code, with a search for lower electronic states, 2 runs (84 to 88 atoms): 53 to 62 s each on 16 vCPUs (AMD EPYC).", "RPBE single point on a slab in our DFT code, with a search for lower electronic states, 2 runs (84 to 88 atoms): 36 to 42 s each on 16 vCPUs (AMD EPYC).", "rev-vdW-DF2 force constants of an adsorbate by finite differences in our DFT code (88 atoms): 288 s on 16 vCPUs (AMD EPYC)."]}